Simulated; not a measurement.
{"material": "amorphous SiO₂/largely crystalline HfO₂ with an oxide layer of 50% In and 50% Th", "family": "dipole layers between amorphous silica and largely crystalline hafnia", "design": {"dopant": "Th", "codopant": "In", "share": 50}, "added_cations_1e14_per_cm2": {"In": 3.63, "Th": 3.63}, "method": "Learned potentials made this structure. NEP89 quenched the two films, and PET-MAD relaxed them, and then, with every mass set to 25 u, melted the middle of the stack at 5000 K, held it at 3200 K for 4.5 ps, cooled it to 1400 K in 9 ps and then to 100 K, and relaxed it. r²SCAN at 500 eV (PAW, Γ point, dipole correction) then relaxed it for up to 12 steps, towards 0.12 eV/Å. Atoms tagged 0 stayed where the potentials put them, and those tagged 2 moved as one body. The undoped stacks' and crystalline oxides' values were calculated beforehand in the DFT code, with the same PAW files. A threshold shift is the vacuum step of a blank, which is the same stack with a layer of HfO₂, less this stack's.", "check_against_measurements": "This method missed its check: for six elements, differences between mean shifts were 0.32 V off, where 0.25 was allowed and predicting no change gives 0.44. That supports a large change's direction, and not its size. The other quantities are unchecked. No measured shift was compared for In. No measured shift was compared for Th.", "limits": "There is no silicon channel, gate metal or fixed charge, and the layer was put at the interface by hand. The potentials have no explicit long-range electrostatics. PET-MAD's energies favour large dipoles more than r²SCAN's do, so it probably exaggerates differences between layers. The slab's free faces can set its gap. The melt's height is fixed by an assumed volume for each oxide, which the added thickness mostly repeats.", "note": "This is one small glass. Its step scatters from glass to glass by 0.6 to 1.2 V, depending on the layer, so only the mean of many is a prediction. A state's shares are as the DFT code divides it among the atoms, and another division would give other shares.", "zero_of_the_shifts": "The blank only adds HfO₂ to HfO₂, which should shift nothing, yet its vacuum step lies 0.26 ± 0.05 V from that of the stack with no layer, for an unknown cause. So the zero of these shifts is unsure by about that much, and those from the blank were mostly more negative than the measured ones. This layer's mean shift is negative from the blank and positive from the stack with no layer, so the calculation doesn't show which way it moves a threshold.", "threshold_shift_of_all_cells_V": {"mean": -0.2, "standard_error": 0.065, "cells": 126, "mean_from_the_stack_with_no_layer": 0.063}, "r2SCAN": {"vacuum_step_hafnia_less_silica_eV": -1.216, "slab_gap_eV": 3.281, "highest_filled_state_shares": {"O": 0.95, "Si": 0.0, "Hf": 0.05, "In": 0.0, "Th": 0.0}, "lowest_empty_state_shares": {"O": 0.56, "Si": 0.02, "Hf": 0.05, "In": 0.32, "Th": 0.05}, "threshold_shift_V": -0.06, "largest_force_left_eV_per_angstrom": 0.119, "dopants": {"In": {"effective_coordination_number": 4.25, "oxygen_bond_angstrom": 2.105, "share_of_its_oxygens_on_Si": 0.53, "share_of_its_oxygens_on_Hf": 0.4}, "Th": {"effective_coordination_number": 5.8, "oxygen_bond_angstrom": 2.348, "share_of_its_oxygens_on_Si": 0.42, "share_of_its_oxygens_on_Hf": 0.53}}, "Si_O_Si_bridges": 41, "oxygens_on_one_Si": 14, "O_O_bonds": 0}, "structure_from_the_learned_potentials": {"cell_angstrom": [10.5, 10.5, 29.0], "elements": "O O O O O O Si O Si Si Si O O O O O Si Si Si O O O O O O Si Si Si O O O Si O O O O Si O O O O Si O O O O Si Si O O Si Si O O Si O O O O O Si Si Si Si O O O Si O O O Si O O Hf O O Hf Hf Hf O O O Hf O O O O Hf O O O Hf O O Hf O O O O Hf O Hf O O Hf O O O O O O Hf Hf Hf O Hf Hf O O O Hf Hf O Hf O O O Hf O Hf O O O O O O O O Hf Hf O O Hf In O Th Th O O Th O O Th O O O O O O O In In O O In", "tags": "0100011001001011101011011001110111101000011011110111000011000001101010102222111211211221221221212221112212222111221111111222111212112121212222111111111111111111111111", "positions_angstrom": [[2.609, 7.785, 8.09], [6.939, 6.592, 13.134], [5.663, 5.964, 8.307], [4.306, 8.141, 6.142], [8.296, 1.01, 5.979], [7.04, 5.198, 16.096], [8.067, 10.17, 11.022], [8.242, 5.737, 7.302], [5.286, 4.387, 8.241], [8.595, 5.401, 10.561], [10.488, 8.053, 6.256], [6.395, 3.799, 7.232], [3.274, 3.007, 11.448], [2.153, 3.563, 5.522], [4.852, 3.98, 9.761], [1.281, 9.865, 9.238], [3.372, 4.287, 10.45], [8.825, 5.439, 5.816], [1.297, 8.245, 8.923], [3.838, 4.085, 7.579], [4.769, 1.056, 10.189], [3.48, 5.812, 11.028], [0.274, 1.742, 5.812], [7.849, 0.993, 11.927], [1.854, 6.512, 12.871], [6.728, 1.001, 6.309], [0.624, 3.317, 6.056], [3.412, 9.562, 12.986], [7.874, 6.537, 9.586], [9.573, 10.321, 10.45], [6.477, 1.127, 7.937], [5.705, 0.267, 9.099], [9.965, 4.921, 14.456], [6.922, 10.081, 9.901], [9.817, 2.657, 15.786], [6.797, 8.0, 7.326], [0.545, 3.626, 9.236], [1.538, 8.068, 5.738], [9.853, 0.628, 8.006], [2.889, 5.972, 6.067], [6.051, 10.086, 5.885], [2.48, 7.03, 11.495], [0.518, 2.049, 9.758], [4.785, 4.361, 5.162], [3.208, 0.583, 12.351], [1.955, 4.278, 9.68], [4.234, 1.692, 11.631], [0.102, 0.497, 9.406], [9.567, 6.902, 5.518], [9.82, 4.54, 9.849], [8.413, 1.342, 13.403], [8.212, 7.428, 12.615], [9.976, 4.324, 5.486], [4.895, 9.647, 8.207], [7.15, 6.618, 8.119], [6.222, 2.207, 5.325], [0.351, 4.766, 16.926], [1.39, 7.426, 10.33], [7.487, 4.775, 5.053], [0.604, 3.731, 7.61], [3.409, 4.463, 6.045], [5.507, 8.925, 6.888], [6.265, 3.812, 5.611], [0.195, 3.994, 15.524], [2.251, 9.507, 14.182], [0.049, 7.833, 7.908], [7.518, 4.378, 11.166], [2.859, 7.511, 6.507], [7.823, 0.198, 14.41], [9.984, 9.557, 5.907], [7.908, 8.792, 11.832], [9.77, 0.587, 6.4], [9.002, 3.509, 21.933], [2.009, 8.76, 21.94], [7.252, 10.174, 22.418], [3.752, 1.114, 23.947], [9.169, 5.7, 19.068], [3.536, 0.615, 18.144], [2.212, 3.414, 19.656], [5.504, 2.261, 23.521], [3.816, 6.585, 16.519], [5.382, 4.697, 18.152], [3.758, 8.806, 23.898], [0.214, 0.319, 18.459], [2.742, 4.444, 18.003], [2.005, 6.038, 22.13], [7.255, 6.365, 23.942], [2.016, 9.628, 18.101], [7.254, 4.924, 22.417], [2.005, 3.511, 21.936], [1.665, 7.002, 18.736], [5.507, 3.507, 21.934], [3.753, 10.173, 22.422], [5.953, 7.238, 18.635], [9.004, 8.758, 21.936], [3.91, 6.102, 18.564], [0.255, 6.365, 23.945], [5.502, 0.787, 22.133], [7.254, 1.116, 23.943], [4.092, 2.256, 19.307], [10.486, 6.43, 17.767], [8.975, 9.775, 18.123], [9.003, 2.262, 23.518], [3.755, 3.556, 23.892], [6.639, 8.552, 15.692], [2.006, 7.51, 23.522], [2.004, 0.788, 22.132], [0.253, 1.116, 23.945], [3.756, 6.363, 23.943], [1.699, 3.488, 15.038], [9.152, 7.916, 13.888], [3.787, 4.736, 20.3], [0.254, 10.175, 22.421], [3.754, 4.924, 22.416], [7.348, 5.805, 18.064], [3.842, 7.523, 19.988], [5.564, 3.506, 19.855], [7.695, 3.096, 16.052], [9.436, 1.739, 19.088], [4.05, 9.652, 16.604], [1.724, 1.695, 18.709], [5.505, 7.51, 23.518], [2.004, 2.261, 23.52], [0.253, 8.806, 23.896], [5.474, 8.874, 19.772], [3.681, 10.017, 20.155], [7.166, 4.828, 20.242], [9.004, 0.785, 22.13], [2.101, 8.622, 19.894], [5.502, 8.759, 21.934], [7.571, 0.658, 18.809], [4.996, 4.933, 14.187], [5.505, 6.036, 22.128], [0.389, 4.14, 20.137], [7.252, 8.807, 23.893], [7.163, 9.829, 20.299], [7.254, 3.558, 23.894], [3.336, 1.635, 16.336], [0.251, 3.558, 23.892], [0.254, 4.926, 22.418], [9.005, 7.51, 23.521], [9.005, 6.037, 22.131], [0.479, 9.868, 20.217], [8.93, 3.65, 19.76], [5.993, 6.684, 14.98], [5.585, 10.489, 18.384], [1.267, 1.18, 14.727], [5.616, 0.227, 15.409], [9.182, 6.398, 11.764], [3.286, 8.412, 11.853], [3.924, 3.946, 15.965], [7.492, 1.156, 16.818], [8.012, 3.768, 17.913], [8.825, 9.134, 15.92], [7.092, 2.24, 19.941], [5.353, 2.15, 12.695], [8.688, 7.141, 17.08], [0.308, 0.066, 16.321], [10.039, 1.208, 13.428], [0.65, 7.573, 15.983], [4.842, 9.527, 13.701], [2.555, 8.372, 16.162], [0.283, 6.69, 14.012], [7.83, 2.803, 13.911], [5.728, 2.666, 15.758], [6.38, 4.021, 12.812]]}, "structure_after_r2SCAN": {"cell_angstrom": [10.5, 10.5, 29.0], "elements": "O O O O O O Si O Si Si Si O O O O O Si Si Si O O O O O O Si Si Si O O O Si O O O O Si O O O O Si O O O O Si Si O O Si Si O O Si O O O O O Si Si Si Si O O O Si O O O Si O O Hf O O Hf Hf Hf O O O Hf O O O O Hf O O O Hf O O Hf O O O O Hf O Hf O O Hf O O O O O O Hf Hf Hf O Hf Hf O O O Hf Hf O Hf O O O Hf O Hf O O O O O O O O Hf Hf O O Hf In O Th Th O O Th O O Th O O O O O O O In In O O In", "tags": "0100011001001011101011011001110111101000011011110111000011000001101010102222111211211221221221212221112212222111221111111222111212112121212222111111111111111111111111", "positions_angstrom": [[2.609, 7.785, 8.09], [7.138, 6.517, 13.106], [5.663, 5.964, 8.307], [4.306, 8.141, 6.142], [8.296, 1.01, 5.979], [7.545, 4.998, 15.873], [8.152, 10.046, 10.92], [8.242, 5.737, 7.302], [5.286, 4.387, 8.241], [8.667, 5.358, 10.478], [10.488, 8.053, 6.256], [6.395, 3.799, 7.232], [3.436, 2.988, 11.518], [2.153, 3.563, 5.522], [4.912, 3.888, 9.735], [1.356, 9.867, 9.168], [3.453, 4.22, 10.445], [8.825, 5.439, 5.816], [1.304, 8.243, 8.913], [3.838, 4.085, 7.579], [4.859, 1.018, 10.199], [3.572, 5.79, 10.854], [0.274, 1.742, 5.812], [8.026, 0.919, 11.768], [2.172, 6.587, 12.813], [6.728, 1.001, 6.309], [0.624, 3.317, 6.056], [3.7, 9.44, 12.812], [7.902, 6.521, 9.568], [9.657, 10.134, 10.345], [6.477, 1.127, 7.937], [5.756, 0.229, 9.088], [10.382, 4.674, 14.168], [6.972, 9.982, 9.835], [10.264, 2.457, 15.544], [6.797, 8.0, 7.326], [0.594, 3.564, 9.229], [1.538, 8.068, 5.738], [9.853, 0.628, 8.006], [2.889, 5.972, 6.067], [6.051, 10.086, 5.885], [2.642, 7.04, 11.356], [0.536, 1.993, 9.758], [4.785, 4.361, 5.162], [3.369, 0.53, 12.364], [2.022, 4.132, 9.717], [4.384, 1.654, 11.642], [0.147, 0.45, 9.371], [9.567, 6.902, 5.518], [9.893, 4.51, 9.789], [8.762, 1.198, 13.185], [8.383, 7.349, 12.546], [9.976, 4.324, 5.486], [4.895, 9.647, 8.207], [7.15, 6.618, 8.119], [6.222, 2.207, 5.325], [0.814, 4.588, 16.642], [1.423, 7.423, 10.317], [7.487, 4.775, 5.053], [0.604, 3.731, 7.61], [3.409, 4.463, 6.045], [5.507, 8.925, 6.888], [6.265, 3.812, 5.611], [0.635, 3.794, 15.26], [2.592, 9.284, 14.034], [0.049, 7.833, 7.908], [7.599, 4.307, 11.04], [2.859, 7.511, 6.507], [8.205, 0.035, 14.181], [9.984, 9.557, 5.907], [8.006, 8.697, 11.771], [9.77, 0.587, 6.4], [9.529, 3.263, 21.676], [2.536, 8.514, 21.683], [7.78, 9.927, 22.161], [4.28, 0.868, 23.69], [9.687, 5.442, 18.809], [4.016, 0.376, 17.9], [2.724, 3.199, 19.414], [6.031, 2.015, 23.264], [4.359, 6.437, 16.286], [5.879, 4.507, 17.911], [4.285, 8.559, 23.641], [0.707, 0.115, 18.232], [3.2, 4.275, 17.77], [2.533, 5.792, 21.873], [7.782, 6.118, 23.685], [2.466, 9.405, 17.847], [7.781, 4.677, 22.16], [2.532, 3.264, 21.679], [2.163, 6.781, 18.506], [6.035, 3.261, 21.677], [4.281, 9.927, 22.164], [6.469, 7.032, 18.389], [9.531, 8.512, 21.679], [4.42, 5.902, 18.329], [0.783, 6.118, 23.688], [6.03, 0.54, 21.876], [7.782, 0.869, 23.686], [4.628, 2.078, 18.932], [10.976, 6.239, 17.53], [9.476, 9.556, 17.977], [9.531, 2.015, 23.261], [4.283, 3.31, 23.635], [7.057, 8.423, 15.532], [2.534, 7.263, 23.265], [2.532, 0.542, 21.875], [0.781, 0.87, 23.688], [4.284, 6.116, 23.686], [2.128, 3.261, 14.787], [9.432, 7.818, 13.734], [4.31, 4.51, 20.05], [0.782, 9.929, 22.164], [4.282, 4.677, 22.159], [7.86, 5.594, 17.834], [4.354, 7.33, 19.73], [6.089, 3.292, 19.592], [8.149, 2.883, 15.86], [9.945, 1.549, 18.836], [4.518, 9.403, 16.422], [2.236, 1.476, 18.495], [6.032, 7.264, 23.261], [2.532, 2.015, 23.263], [0.781, 8.56, 23.639], [5.986, 8.67, 19.5], [4.178, 9.809, 19.882], [7.674, 4.615, 19.999], [9.532, 0.539, 21.873], [2.598, 8.406, 19.64], [6.03, 8.512, 21.676], [8.073, 0.461, 18.589], [5.323, 4.717, 14.111], [6.032, 5.789, 21.871], [0.915, 3.926, 19.898], [7.779, 8.56, 23.636], [7.665, 9.605, 20.053], [7.782, 3.311, 23.637], [3.731, 1.357, 16.031], [0.779, 3.311, 23.634], [0.782, 4.679, 22.161], [9.532, 7.264, 23.264], [9.533, 5.791, 21.873], [0.999, 9.659, 19.988], [9.45, 3.43, 19.524], [6.274, 6.503, 14.98], [6.09, 10.293, 18.135], [1.633, 0.99, 14.457], [6.045, 0.023, 15.171], [9.312, 6.312, 11.667], [3.499, 8.428, 11.565], [4.332, 3.62, 15.803], [8.028, 0.887, 16.59], [8.458, 3.53, 17.712], [9.229, 9.004, 15.781], [7.606, 2.019, 19.743], [5.534, 2.025, 12.699], [9.168, 6.958, 16.884], [0.713, -0.128, 16.097], [10.376, 1.037, 13.142], [1.078, 7.37, 15.78], [5.162, 9.4, 13.438], [2.984, 8.176, 15.923], [0.513, 6.532, 13.845], [8.206, 2.66, 13.719], [6.193, 2.41, 15.644], [6.648, 3.848, 12.746]]}, "run_times": ["melt and quench of 2 cells with the learned potential PET-MAD, 64 runs (166 atoms): 2,127 to 7,478 s each on 4 vCPUs (AMD EPYC, Intel Xeon).", "r²SCAN relaxation, 128 runs (166 atoms): 109 to 1,569 s each on 16 vCPUs (AMD EPYC, Intel Xeon).", "HSE06 single point, 4 runs (166 atoms): 486 to 1,029 s each on 16 vCPUs (AMD EPYC, Intel Xeon)."]}